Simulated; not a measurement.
{"formula": "Co2ZrSn", "space_group": "Fm-3m", "property": "optical response and colour of a metal", "method": {"name": "r²SCAN", "program": "dft", "known_error": "In our tests on 21 metals, its reflectance near 633 nm missed the measured one by 4 percentage points in the median, but by 19 to 28 in copper, TiN and AuAl₂, and in an earlier test by 38 in VN."}, "notes": ["The spectrum is that of independent particles, without local fields or spin–orbit coupling. The free electrons' damping isn't calculated, but taken as 0.1 eV. The transitions between bands are smeared by 0.1 eV, and their lifetimes, which would smooth peaks and dips, are left out.", "A reflectance is a flat surface's at normal incidence, and the colour is that of its mirror reflection in daylight. They and ε are means over polarisations. The film is free-standing and has that mean ε, and the sunlight is AM1.5G. The sphere is far smaller than the wavelength, and a value for a range is a mean over photon energy. The dip is the lowest clear local minimum from 390 to 750 nm, and its place is only rough.", "These are the figures of the magnetic order that is given, and can change much with that order. The plasma energy and colour can be far off if the moments are false.", "The lowest plasmon is taken as the first energy at which ε₁ rises through zero with an ε₂ under 2, or under 5 if that zero is sharp. The strongest peak of energy loss can lie far higher. Over 8 eV ε₁ often grazes zero, so the plasmon can be many eV wide, and another zero could have counted. Its energy hasn't been tested against measurement.", "The remaining notes are on the crystal's structure and ground state.", "r²SCAN can give a metal moments that are too large, or that the real one lacks, and can choose the wrong order."], "structure": {"cell": {"a": 6.261}, "sites": [["Co", "8c", 0.25, 0.25, 0.25], ["Zr", "4a", 0, 0, 0], ["Sn", "4b", 0.5, 0.5, 0.5]], "relaxed_in": "r²SCAN", "starting_structure": "a measured one from the Crystallography Open Database"}, "values": {"unscreened_plasma_energy_of_free_electrons_eV": 3.18, "lowest_plasmon_eV": 17.4, "interband_onset_eV": null, "reflectance_percent": {"450 nm": 52, "550 nm": 48, "633 nm": 52, "650 nm": 50}, "permittivity_at_633_nm": {"ε1": 28, "ε2": 19}, "dip_in_reflectance": {"wavelength_nm": 530, "reflectance_percent": 46}, "interband_ε2": {"0.5 eV": 8.3, "0.75 eV": 7.1, "1 eV": 9.0, "1.25 eV": 9.0, "1.5 eV": 8.2, "2 eV": 22, "3 eV": 28, "5 eV": 12}, "colour_CIELAB": {"L*": 76, "a*": 4, "b*": -2, "C*": 5}, "sunlight_absorbed_by_an_opaque_piece_percent": 54, "daylight_through_a_10_nm_film_percent": 19, "absorption_of_a_small_sphere_in_water_um2_per_um3": {"400 to 700 nm": 6.5, "700 to 1350 nm": 2.7}, "mean_interband_ε2_from_800_to_2500_nm": 8.3}, "ground_state": {"method": "r²SCAN", "program": "dft", "energy_above_hull_meV_per_atom": 0, "magnetic_order": "ferromagnetic"}, "notes_on_the_results": {"notes": ["The mean ε₁ first rises through zero at 0.65 eV, but with an ε₂ of 11 that is too damped to count as a plasmon. The lowest zero that is sharp, or has little loss, is the plasmon at 17.40 eV.", "Up to 8 eV, the mean ε₂ of the transitions between bands has local peaks of 27 at 2.1 eV and 27 at 3.0 eV. It is already over 1 at 0.3 eV, the lowest energy that is looked at, so no onset is given. A clear window, in which it stays under 1 just above the plasmon, is looked for only where the plasmon lies under 5 eV.", "Between 0.5 and 5 eV, a small sphere of it in water absorbs with its most prominent peak at 0.64 eV, where its cross-section for each volume is 5.8 μm² per μm³ and ε is −0.80 + 11i. By 5 eV that cross-section has risen further, to 46. The sphere's plasmon needs ε₁ near −3.5 and a small ε₂."]}, "run_times": {"this_property": ["r²SCAN single point with independent-particle optics (4 atoms, 15×15×15 k-mesh, 35 empty bands, spin-polarised): 2.0 min on 4 vCPUs (AMD EPYC)."]}}